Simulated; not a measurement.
{"formula": "Rb2TlIrO4", "space_group": "I-4m2", "property": "orbital make-up of the electronic states", "method": {"name": "r²SCAN, with Löwdin's projections of the states", "program": "our DFT code", "known_error": "In our tests on 61 crystals, our DFT code and VASP agreed within 0.05 eV on a centre and 1 point on a share nine times in ten, but another choice of orbitals often changes a share by 10 to 60% of itself, and typically moves a centre by 0.1 eV, or by 0.3 for an early metal's d and 0.7 for a metal's p."}, "notes": ["Our DFT code projects the states on free atoms' orbitals, made orthogonal by Löwdin's method, and our own script averages over energy, so counts and shares are approximate.", "A shell's centre is the mean energy of the middle 80% of its filled states, over all its element's atoms, and its marks are the means around their 10% and 90% points. Its count includes its share of the bonds, so a formally empty shell has one too.", "What a shell has below the lowest energy that is counted, as in the 2s bands of N, O and F, is left out, so its count can be short.", "Energies are from the valence-band top, and states are counted down to −12 eV, or −17 for Rb 4p and Tl 6s. A shell may have gaps between its marks, so its centre is a mean and needn't be a level. Weight in a distant band can pull a mark far out, and the centre too.", "The shares of the highest filled and the lowest empty state are means over any states that are degenerate with them. Those within 0.3 eV can differ, since a flatter band nearby can outweigh that state.", "The rest of the states lies in shells that aren't named, such as most elements' outer s, or in no orbital, as between the atoms. Most metals' empty p shells aren't projected on, so their neighbours' counts and shares take in part of that weight.", "These states are calculated without spin–orbit coupling, which would split Ir 5d, Rb 4p and Tl 6p, and could mix or swap the make-up of the band edges.", "The remaining notes are on the crystal's structure and ground state.", "The ground state's two gaps alone don't show whether spin–orbit coupling has inverted the bands.", "With spin–orbit coupling a gap in r²SCAN is usually too narrow, unless the bands are inverted, so it needn't be nearer the real one than the gap without.", "The magnetic orders were compared without spin–orbit coupling, which is strong on Ir, and can change which is lowest.", "r²SCAN can choose the wrong magnetic order, or give one to a crystal that really has none."], "caution": "The crystal's structure or ground state is in some doubt; see the notes after the results.", "structure": {"cell": {"a": 6.524, "c": 7.281}, "sites": [["Rb", "2a", 0, 0, 0], ["Rb", "2c", 0, 0.5, 0.25], ["Tl", "2b", 0, 0, 0.5], ["Ir", "2d", 0, 0.5, 0.75], ["O", "8h", 0.2991, 0.7991, 0.25]], "relaxed_in": "r²SCAN", "starting_structure": "a calculated one from the Alexandria database"}, "values": {"filled_shells": {"Rb 4p": {"electrons_per_atom": 5.9, "centre_eV": -10.39, "lower_mark_eV": -10.8, "upper_mark_eV": -10.0}, "Tl 6s": {"electrons_per_atom": 1.8, "centre_eV": -4.36, "lower_mark_eV": -6.3, "upper_mark_eV": -1.5}, "Tl 6p": {"electrons_per_atom": 0.6, "centre_eV": -3.32, "lower_mark_eV": -8.6, "upper_mark_eV": -1.3}, "Ir 5d": {"electrons_per_atom": 6.4, "centre_eV": -4.19, "lower_mark_eV": -6.3, "upper_mark_eV": -0.7}, "O 2p": {"electrons_per_atom": 4.9, "centre_eV": -3.0, "lower_mark_eV": -6.0, "upper_mark_eV": -1.0}}, "shares_within_0.3_eV_of_the_valence_band_top_percent": {"O 2p": 56, "Ir 5d": 40, "Tl 6p": 2, "Tl 6s": 1, "the rest": 2}, "shares_within_0.3_eV_of_the_conduction_band_bottom_percent": {"O 2p": 43, "Ir 5d": 42, "Tl 6p": 11, "Tl 6s": 1, "the rest": 3}, "shares_of_the_highest_filled_state_percent": {"O 2p": 60, "Ir 5d": 34, "Tl 6s": 5, "the rest": 2}, "shares_of_the_lowest_empty_state_percent": {"Ir 5d": 43, "O 2p": 38, "Tl 6p": 16, "the rest": 3}, "other_spins_edge_below_the_valence_band_top_eV": 1.03, "other_spins_edge_above_the_conduction_band_bottom_eV": 0.43, "top_and_bottom_have_opposite_spins": false}, "ground_state": {"method": "r²SCAN", "program": "our DFT code", "energy_above_hull_meV_per_atom": 57, "magnetic_order": "ferromagnetic"}, "notes_on_the_results": {"notes": ["The highest energy at which Rb 4p holds most of the states is −10.05 eV, and the next band begins 3.00 eV above that.", "The remaining notes are on the crystal's structure and ground state.", "Without a U, the gap in r²SCAN of a compound with moments on an open d shell can be several times too narrow."]}, "run_times": {"this_property": ["Our DFT code, r²SCAN single point with density of states (8 atoms, 7×7×7 k-mesh, 12×12×12 k-mesh for the density of states, spin-polarised): 51 s on 16 vCPUs (Intel Xeon)."]}}